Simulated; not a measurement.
{"formula": "CuAuF4", "space_group": "P-1", "property": "phonon spectrum", "method": {"name": "harmonic phonons by finite displacements in r²SCAN", "program": "The DFT code for the forces and phonopy 4.13 for the interpolation, with our own scripts for the force constants and sums", "known_error": "In our tests of r²SCAN on magnetic insulators, mostly with a U, the highest optical frequency at Γ, without any longitudinal shift, was typically 1% from the measured one and at worst 35% (17 crystals), and the entropy, which lacks the spins' part, up to 22% too low (4)."}, "notes": ["The force constants are from frozen waves at 8 distinct wavevectors, on a superlattice that is at least 10 Å across.", "The LO–TO splitting is from Born charges and ε∞ found by perturbation theory with PBEsol+U, on the crystal as relaxed in PBEsol+U, with a U of 2.5 eV on Au and 7 eV on Cu, so the longitudinal modes and the highest frequency are less sure than the rest.", "The optical frequencies at Γ are without the shift of the longitudinal modes.", "The sums over the modes are given whether or not the crystal survives to each temperature, and leave out anharmonicity, thermal expansion and the spins' part.", "An instability between the calculated wavevectors could be missed, as could a weak one to a uniform strain.", "The Debye temperature is that of a Debye spectrum with the same mean frequency, and can lie far from the usual one, which rests on the sound waves.", "The dispersion's lines are in the reciprocal axes of the conventional cell, and run from Γ up to the wave that doubles the primitive cell. A point with * is interpolated, which is least sure for the lowest branches, and can make a real mode imaginary. At ζ = 0 the longitudinal modes have their shift for that direction.", "Wavevectors q are in the reciprocal axes of the conventional cell.", "The values leave out spin–orbit coupling.", "The remaining notes are on the crystal's structure and ground state.", "r²SCAN can choose the wrong magnetic order, or give one to a crystal that really has none."], "caution": "The crystal's structure or ground state is in some doubt; see the notes after the results.", "structure": {"cell": {"a": 5.341, "b": 5.579, "c": 6.083, "alpha": 69.4, "beta": 81.3, "gamma": 87.87}, "sites": [["Cu", "1a", 0, 0, 0], ["Cu", "1e", 0.5, 0.5, 0], ["Au", "2i", 0.2351, 0.6216, 0.5415], ["F", "2i", 0.1774, 0.9488, 0.2601], ["F", "2i", 0.2434, 0.2724, 0.825], ["F", "2i", 0.2687, 0.4474, 0.2771], ["F", "2i", 0.2753, 0.7527, 0.8265]], "relaxed_in": "r²SCAN", "starting_structure": "a calculated one from the Alexandria database"}, "values": {"has_imaginary_modes": false, "highest_frequency_cm-1": 563, "optical_frequencies_at_gamma_cm-1": [38, 51, 80, 86, 96, 104, 120, 123, 132, 136, 158, 168, 182, 194, 204, 206, 225, 229, 259, 298, 306, 312, 313, 331, 341, 364, 413, 416, 449, 455, 475, 485, 512], "highest_longitudinal_frequency_at_gamma_cm-1": 563, "frequencies_at_zone_boundary_cm-1": {"q = (1/2, 0, 0)": [26, 30, 41, 53, 69, 72, 86, 98, 110, 115, 126, 131, 138, 143, 178, 180, 192, 200, 215, 223, 243, 257, 293, 303, 314, 322, 345, 346, 360, 406, 423, 456, 464, 464, 498, 517], "q = (0, 0, 1/2)": [28, 37, 38, 45, 58, 72, 86, 90, 104, 115, 130, 135, 141, 168, 172, 174, 195, 211, 219, 226, 228, 253, 277, 281, 299, 306, 332, 360, 364, 396, 419, 457, 471, 500, 517, 528], "q = (0, 1/2, 0)": [35, 50, 54, 65, 72, 75, 83, 94, 104, 106, 129, 140, 154, 173, 175, 180, 190, 197, 214, 220, 243, 262, 287, 288, 306, 322, 342, 345, 364, 384, 414, 451, 471, 503, 509, 511], "q = (1/2, 0, 1/2)": [41, 42, 56, 68, 70, 74, 77, 86, 107, 111, 122, 124, 144, 164, 166, 180, 193, 216, 216, 226, 244, 248, 263, 286, 304, 329, 345, 345, 363, 401, 409, 457, 477, 500, 508, 517], "q = (0, 1/2, 1/2)": [41, 49, 51, 58, 71, 74, 75, 93, 112, 114, 126, 127, 139, 152, 170, 178, 203, 210, 220, 226, 238, 260, 290, 299, 309, 313, 343, 364, 375, 406, 410, 452, 457, 474, 495, 517], "q = (1/2, 1/2, 1/2)": [44, 52, 58, 62, 63, 65, 84, 100, 108, 115, 121, 135, 136, 150, 167, 175, 204, 205, 214, 231, 237, 263, 292, 294, 317, 321, 354, 357, 362, 409, 416, 456, 457, 477, 485, 512], "q = (1/2, 1/2, 0)": [45, 50, 62, 68, 73, 80, 88, 88, 92, 115, 129, 134, 152, 161, 178, 187, 194, 197, 214, 228, 236, 254, 293, 294, 314, 317, 335, 343, 372, 392, 415, 445, 456, 502, 507, 518]}, "dispersion_cm-1": {"(ζ, 0, 0)": {"ζ = 0": [0, 0, 0, 38, 51, 80, 86, 97, 104, 121, 123, 133, 148, 158, 168, 183, 199, 206, 207, 229, 230, 259, 300, 306, 312, 315, 331, 353, 364, 416, 419, 449, 468, 475, 497, 520], "ζ = 1/4*": [18, 20, 33, 51, 54, 75, 88, 97, 106, 117, 127, 133, 143, 149, 175, 181, 195, 203, 210, 225, 237, 259, 295, 307, 311, 318, 335, 353, 362, 410, 421, 451, 466, 472, 497, 519], "ζ = 1/2": [26, 30, 41, 53, 69, 72, 86, 98, 110, 115, 126, 131, 138, 143, 178, 180, 192, 200, 215, 223, 243, 257, 293, 303, 314, 322, 345, 346, 360, 406, 423, 456, 464, 464, 498, 517]}, "(0, ζ, 0)": {"ζ = 0": [0, 0, 0, 38, 51, 81, 86, 97, 104, 121, 123, 132, 139, 164, 168, 183, 194, 205, 206, 225, 229, 259, 299, 306, 312, 314, 331, 348, 365, 416, 423, 449, 462, 475, 510, 528], "ζ = 1/4*": [23, 30, 51, 53, 60, 72, 88, 94, 103, 109, 133, 139, 151, 160, 172, 185, 188, 201, 208, 222, 237, 262, 292, 297, 311, 318, 336, 346, 361, 401, 419, 450, 468, 488, 508, 522], "ζ = 1/2": [35, 50, 54, 65, 72, 75, 83, 94, 104, 106, 129, 140, 154, 173, 175, 180, 190, 197, 214, 220, 243, 262, 287, 288, 306, 322, 342, 345, 364, 384, 414, 451, 471, 503, 509, 511]}, "(0, 0, ζ)": {"ζ = 0": [0, 0, 0, 38, 51, 80, 86, 96, 104, 120, 123, 132, 136, 158, 168, 183, 194, 206, 213, 225, 229, 259, 299, 306, 312, 313, 331, 347, 364, 416, 419, 449, 471, 475, 490, 563], "ζ = 1/4*": [21, 24, 48, 54, 60, 70, 77, 92, 95, 109, 130, 139, 147, 152, 169, 186, 192, 207, 216, 227, 231, 260, 277, 294, 303, 315, 335, 351, 362, 407, 420, 455, 467, 488, 502, 549], "ζ = 1/2": [28, 37, 38, 45, 58, 72, 86, 90, 104, 115, 130, 135, 141, 168, 172, 174, 195, 211, 219, 226, 228, 253, 277, 281, 299, 306, 332, 360, 364, 396, 419, 457, 471, 500, 517, 528]}}, "density_of_states": {"bin_width_cm-1": 40, "percent_of_modes": [3, 14, 11, 10, 9, 10, 5, 9, 7, 4, 5, 6, 7, 1]}, "mean_frequency_cm-1": 235, "mean_frequency_by_element_cm-1": {"Cu": 204, "Au": 106, "F": 276}, "debye_temperature_of_the_mean_frequency_K": 452, "widest_gap_cm-1": 9, "branch_groups": [{"branches": 31, "range_cm-1": [0, 434], "kinetic_energy_percent": {"F": 63, "Au": 19, "Cu": 18}}, {"branches": 5, "range_cm-1": [443, 563], "kinetic_energy_percent": {"F": 87, "Cu": 11}}], "zero_point_energy_meV_per_atom": 43.8, "vibrational_free_energy_meV_per_atom": {"50 K": 43, "100 K": 39, "200 K": 23, "298 K": -3, "600 K": -123, "1000 K": -341}, "vibrational_entropy_J_per_K_mol_atoms": {"50 K": 4.0, "100 K": 10.3, "200 K": 21.3, "298 K": 29.5, "600 K": 45.7, "1000 K": 58.1}, "isochoric_heat_capacity_J_per_K_mol_atoms": {"50 K": 6.3, "100 K": 12.3, "200 K": 19.1, "298 K": 21.8, "600 K": 24.1, "1000 K": 24.6}, "isochoric_specific_heat_at_298_K_J_per_g_K": 0.389, "mean_on_site_force_constant_N_per_m": {"Cu": 228, "Au": 238, "F": 106}, "rms_displacement_along_one_axis_at_298_K_Å": {"Cu": 0.116, "Au": 0.11, "F": 0.144}, "rms_displacement_along_one_axis_at_0_K_Å": {"Cu": 0.047, "Au": 0.036, "F": 0.069}, "rms_displacement_by_axis_at_298_K_Å": {"Cu": {"a": 0.121, "b": 0.126, "c": 0.099}, "Au": {"a": 0.113, "b": 0.125, "c": 0.095}, "F": {"a": 0.153, "b": 0.147, "c": 0.13}}}, "ground_state": {"method": "r²SCAN", "program": "dft", "energy_above_hull_meV_per_atom": 101, "magnetic_order": "antiferromagnetic"}, "notes_on_the_results": {"notes": ["The zone's boundary is listed only where a wave doubles the cell. The softest mode there has 73% of its kinetic energy on Au and 20% on F, and moves the atoms mostly along b.", "The forces are those of its calculated antiferromagnetic order at 0 K.", "The remaining notes are on the crystal's structure and ground state.", "The crystal's relaxation began in space group C2/c with 12 atoms in the primitive cell, and didn't keep that symmetry.", "Without a U, the gap in r²SCAN of a compound with moments on an open d shell can be several times too narrow."]}, "run_times": {"this_property": ["r²SCAN single point, 178 runs (spin-polarised): from 15 s (24 atoms, 96 k-points) to 2.2 min (48 atoms, 48 k-points) on 16 vCPUs, summing to 2.7 h.", "PBEsol+U single point, 3 runs (24 atoms, spin-polarised): from 5 s (36 k-points) to 24 s (120 k-points) on 16 vCPUs, summing to 34 s.", "PBEsol+U single point, 2 runs (24 atoms, 18 k-points, spin-polarised, light settings): 21 to 23 s each on 4 vCPUs (Intel Xeon).", "PBEsol+U search for the lowest filling of the orbitals, 2 runs (24 atoms, 12 k-points, spin-polarised, light settings): 39 to 73 s each on 4 vCPUs (Intel Xeon).", "PBEsol+U relaxation (24 atoms, 36 k-points, spin-polarised, 6 steps): 16 s on 16 vCPUs (AMD EPYC).", "PBEsol+U single point with band energies, 2 runs (24 atoms, 120 k-points, spin-polarised): 23 s (bands at 29 k-points) and 40 s (bands at 125 k-points) on 16 vCPUs (AMD EPYC).", "PBEsol+U DFPT permittivity and Born charges with their ground state (24 atoms, 80 k-points, further k-points of its own for the field's response, spin-polarised): 2.4 min on 16 vCPUs (AMD EPYC).", "phonopy, phonon spectrum and thermal properties from given force constants (12 atoms): 4 s on 4 vCPUs (AMD EPYC).", "phonopy, phonon density of states from given force constants (12 atoms): 2 s on 4 vCPUs (AMD EPYC).", "phonopy, phonon dispersion from given force constants (12 atoms): 2 s on 4 vCPUs (AMD EPYC).", "Together these used 45 vCPU-hours."]}}